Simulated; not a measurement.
{"formula": "Ca2Rh3P3", "space_group": "Immm", "property": "relaxed structure and formation energy", "method": {"name": "r²SCAN", "program": "dft", "known_error": "On compounds other than oxides and halides in our tests, it missed measured formation enthalpies by 0.06 eV per atom and volumes by 1.6% on average. Its competing phases and elements may have used any of our builds. Put on one zero, their energies agreed within 0.13 meV per atom in nine of ten, but about one magnetic run in fifty ended in another state."}, "notes": ["A learned potential took the relaxation's first steps, and DFT finished it. No distortion of lower symmetry was looked for, except any that an order of spins or orbitals brings, so the crystal may be unstable against one.", "The hull is built from a list of measured and predicted phases of these elements, in the same method. Most of those were relaxed by a learned potential and then loosely by DFT, which in a few left the potential's cell as it was.", "In our tests the cohesive energies of 22 transition metals missed by 0.4 eV per atom on average, and a compound carries its elements' errors in proportion.", "The states at the Fermi level are averaged over about 0.1 eV.", "A label such as Ca1 counts that element's sites, in the structure's order.", "The formation energy is relative to fcc Ca, fcc Rh and black P (measured enthalpies usually start from red P or else from white P, which lies higher)."], "structure": {"cell": {"a": 3.979, "b": 4.019, "c": 33.642}, "sites": [["Ca", "4i", 0, 0, 0.1753], ["Ca", "4j", 0.5, 0, 0.0723], ["Rh", "2a", 0, 0, 0], ["Rh", "2c", 0.5, 0.5, 0], ["Rh", "4j", 0.5, 0, 0.2526], ["Rh", "4j", 0.5, 0, 0.39], ["P", "4i", 0, 0, 0.2887], ["P", "4i", 0, 0, 0.3562], ["P", "4j", 0.5, 0, 0.4583]], "relaxed_in": "r²SCAN", "before_relaxation": {"source": "a calculated one, made by putting other elements into a structure from the Materials Project or the Crystallography Open Database and relaxing it with the learned potential PET-OMat", "space_group": "Immm", "cell": {"a": 4.004, "b": 4.048, "c": 33.716}, "sites": [["Ca", "4i", 0, 0, 0.1753], ["Ca", "4j", 0.5, 0, 0.0731], ["Rh", "2a", 0, 0, 0], ["Rh", "2c", 0.5, 0.5, 0], ["Rh", "4j", 0.5, 0, 0.2518], ["Rh", "4j", 0.5, 0, 0.3904], ["P", "4i", 0, 0, 0.2887], ["P", "4i", 0, 0, 0.3555], ["P", "4j", 0.5, 0, 0.4585]]}}, "values": {"formation_energy_eV_per_atom": -1.095, "energy_above_hull_meV_per_atom": 41, "cohesive_energy_eV_per_atom": 4.93, "band_gap_eV": 0.0, "states_at_fermi_level_per_eV_per_atom": 0.31, "unenhanced_sommerfeld_coefficient_mJ_per_K2_per_mol_of_atoms": 0.73, "density_g_per_cm3": 5.95, "volume_Å3_per_atom": 16.81, "magnetic_order": "none", "dimensions_of_bonding": 3, "is_polar": false, "nearest_neighbours_Å": {"P–P": 2.27, "Rh–P": 2.29, "Ca–Rh": 2.98, "Ca–P": 3.01}, "neighbours": {"Ca1": "6 Rh (2 at 2.98, 2 at 3.15 and 2 at 3.27 Å) and 8 P (4 at 3.02 and 4 at 3.08 Å)", "Ca2": "6 P (4 at 3.01 and 2 at 3.13 Å) and 8 Rh (4 at 3.10, 2 at 3.14 and 2 at 3.16 Å) [CaP₆ trigonal prism]", "Rh1 and Rh2": "4 P at 2.43 to 2.45 Å, 4 Rh at 2.83 Å and 4 Ca at 3.14 to 3.16 Å", "Rh3": "4 P (2 at 2.33 and 2 at 2.44 Å), 4 Rh at 2.83 Å and 4 Ca (2 at 3.15 and 2 at 3.27 Å) [RhP₄ tetrahedron, angles 107 to 117°]", "Rh4": "3 P (2 at 2.29 and 1 at 2.30 Å) and 2 Ca at 2.98 Å [RhP₃ trigonal plane]", "P1": "1 P at 2.27 Å, 4 Rh (2 at 2.33 and 2 at 2.44 Å) and 4 Ca at 3.08 Å", "P2": "1 P at 2.27 Å, 2 Rh at 2.29 Å and 6 Ca (4 at 3.02 and 2 at 3.13 Å)", "P3": "5 Rh (1 at 2.30, 2 at 2.43 and 2 at 2.45 Å) and 4 Ca at 3.01 Å"}, "shortest_distances_of_other_pairs_Å": {"Ca–Ca": 3.98}, "lowest_mixture_of_other_formulas": [{"formula": "Ca4Rh8P7", "space_group": "P2_1/m", "share_of_atoms": 0.891, "formation_energy_eV_per_atom": -1.111, "structure_is_by_analogy": true}, {"formula": "Ca4P3", "space_group": "Pbam", "share_of_atoms": 0.109, "formation_energy_eV_per_atom": -1.341, "structure_is_by_analogy": true}], "energy_above_that_mixture_meV_per_atom": 41}, "notes_on_the_results": {"notes": ["Through its 8 P, Ca1 shares faces with 4 Ca, edges with 6 Ca and 6 Rh, and corners with 4 Ca and 12 Rh. Through its 6 P, Ca2 shares faces with 2 Ca, edges with 4 Ca and 8 Rh, and corners with 8 Ca (Ca–P–Ca 134 to 140°) and 8 Rh. Through their 4 P, Rh1 and Rh2 each share edges with 4 Ca and 6 Rh, and corners with 8 Ca and 4 Rh (Rh–P–Rh 125°). Through its 4 P, Rh3 shares edges with 4 Ca and 4 Rh, and corners with 8 Ca and 4 Rh (Rh–P–Rh 111 to 117°). Through its 3 P, Rh4 shares edges with 6 Ca, and corners with 4 Ca and 6 Rh (Rh–P–Rh 121 to 125°).", "Another structure of this formula, one from OQMD in space group Pmmn, lies 31 meV per atom below the crystal. That structure has a formation energy of −1.126 eV per atom and 16.7 Å³ per atom, and is listed with 16 atoms in its primitive cell. On its own mesh of k-points, that structure's gap is zero in r²SCAN.", "No lower state came from starting with parallel spins."]}, "run_times": {"relaxation_and_ground_state": ["The learned potential PET-MAD, first guess at the structure, which DFT may not use (16 atoms): 13 s on 4 vCPUs (Intel Xeon).", "r²SCAN single point, 2 runs (16 atoms): 20 s (140 k-points, light settings) and 29 s (49 k-points, spin-polarised) on 4 vCPUs (Intel Xeon).", "r²SCAN single point, 3 runs (16 atoms): from 8 s to 21 s (both of those: 140 k-points, spin-polarised, light settings) on 16 vCPUs, summing to 39 s.", "r²SCAN relaxation, 2 runs (16 atoms): 25 s (160 k-points, 5 steps) and 50 s (324 k-points, 4 steps) on 16 vCPUs (Intel Xeon).", "r²SCAN single point with band energies (16 atoms, 192 k-points, bands at 180 k-points): 15 s on 16 vCPUs (AMD EPYC).", "Together these used 39 vCPU-minutes."]}}